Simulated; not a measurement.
{"formula": "Mn2Pd9Ga", "space_group": "P4/mmm", "property": "electric field gradients and quadrupole couplings", "method": {"name": "r²SCAN", "program": "our DFT code", "known_error": "In our tests on 74 crystals, none a known magnet or with a U, 83 quadrupole couplings lay typically 10% from the measured ones, but small ones can be far off, and in four salts with nearly degenerate d orbitals Fe's Mössbauer splittings were mostly 1.6 to 3 times too large."}, "notes": ["The gradients are for atoms at rest. Vzz is the tensor's principal value of largest size. A coupling is the size of eQVzz/h, for the isotope's tabulated quadrupole moment Q (Stone, IAEA, INDC(NDS)-0833, 2021). A site's number counts its element's sites in the structure's order.", "The gradients are those of the magnetic state, whose order, uneven filling of the orbitals or slight distortion can give a site a gradient or an asymmetry that the structure's symmetry forbids. Where it makes a site's atoms differ, the largest is given. An NQR line leaves out the hyperfine field of that order, which would split it.", "The remaining notes are on the crystal's structure and ground state.", "r²SCAN can give a metal moments that are too large, or that the real one lacks, and can choose the wrong order."], "caution": "Some of these results are doubtful; see the notes after them.", "values": {"sites": {"Mn": {"Vzz_1e21_V_per_m2": 0.03}, "Pd1": {"Vzz_1e21_V_per_m2": -3.74, "asymmetry": 0.0, "isotope": "105Pd", "quadrupole_coupling_size_MHz": 59.7, "highest_NQR_line_MHz": 17.9}, "Pd2": {"Vzz_1e21_V_per_m2": -2.17, "asymmetry": 0.46, "isotope": "105Pd", "quadrupole_coupling_size_MHz": 34.7, "highest_NQR_line_MHz": 10.0}, "Pd3": {"Vzz_1e21_V_per_m2": -1.97, "asymmetry": 0.0, "isotope": "105Pd", "quadrupole_coupling_size_MHz": 31.5, "highest_NQR_line_MHz": 9.44}, "Pd4": {"Vzz_1e21_V_per_m2": -3.34, "asymmetry": 0.15, "isotope": "105Pd", "quadrupole_coupling_size_MHz": 53.3, "highest_NQR_line_MHz": 15.9}, "Ga": {"Vzz_1e21_V_per_m2": -0.58, "asymmetry": 0.0, "Vzz_axis": "along c", "isotope": "69Ga", "quadrupole_coupling_size_MHz": 2.41, "highest_NQR_line_MHz": 1.21}}}, "structure": {"cell": {"a": 3.908, "c": 11.605}, "sites": [["Mn", "2g", 0, 0, 0.3316], ["Pd", "1c", 0.5, 0.5, 0], ["Pd", "2e", 0, 0.5, 0.5], ["Pd", "2h", 0.5, 0.5, 0.3328], ["Pd", "4i", 0, 0.5, 0.1645], ["Ga", "1a", 0, 0, 0]], "relaxed_in": "r²SCAN", "starting_structure": "a guess, made by putting other elements into a known structure and scaling its cell"}, "ground_state": {"method": "r²SCAN", "program": "our DFT code", "energy_above_hull_meV_per_atom": 19, "magnetic_order": "ferromagnetic", "kind_of_order_is_decided_in_this_method": false}, "notes_on_the_results": {"notes": ["By Löwdin's projections, Ga's p orbital along the axis of Vzz holds 0.74 electrons, and the two across it 0.69 each on average. These counts move charge from anions to cations, so they compare only between sites with like neighbours, and to about 0.03 electron. In our tests an imbalance of under 0.2 electron followed the gradient poorly.", "The gradient at Pd1, Pd2, Pd3 and Pd4 is what is left of large parts that cancel. In our repeats of gradients over 0.3 × 10²¹ V/m² that passed our other checks, our DFT code's and VASP's sizes differed by over a quarter at 3 of 36 sites of Pd and 12 of 55 of Pt.", "At Mn, Pd1, Pd2, Pd3 and Pd4, a coarser mesh of k-points may change the gradient by up to a quarter, or by 0.04 × 10²¹ V/m² where it is small.", "At Mn the asymmetry comes out as 0.00, and 55Mn's coupling and highest NQR line as 0.251 and 0.075 MHz. Only Vzz is given as a value, and it shows only that the gradient is near zero, since in a metal so small a one may be mostly the k-mesh's noise.", "The remaining notes are on the crystal's structure and ground state.", "The magnetic order is undecided, since the lowest states are too close to rank with confidence."]}, "run_times": {"this_property": ["Our DFT code, r²SCAN single point with electric field gradients, 2 runs (12 atoms, spin-polarised): 22 s (486 k-points) and 39 s (1,024 k-points) on 16 vCPUs (AMD EPYC).", "Our DFT code, r²SCAN single point (12 atoms, 648 k-points, spin-polarised): 68 s on 16 vCPUs (Intel Xeon).", "Together these used 34 vCPU-minutes."]}}